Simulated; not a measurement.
{"reaction": "W(NtBu)2(OiPr)2 → W(NtBu)2H(OiPr) + Me2CO", "what": "β-Hydride elimination from OiPr in bis(tert-butylimido)diisopropoxotungsten, in the gas", "ligands": {"NtBu": "tert-butylimido", "OiPr": "isopropoxo"}, "about": "Each species is calculated as one uncharged molecule in vacuum, in its lowest form found, whatever its form in a real solid, liquid or vapour. Molecules are chosen to fill series, and some have never been made.", "series": ["β-Hydride elimination from X in W(NtBu)2X2, in the gas"], "method": {"program": "The DFT code, in Gaussian basis sets, with all electrons and scalar relativity (X2C).", "structures": "Shapes, conformers and spins were searched with the learned potential OrbMol-v2. The lowest few of each spin were then relaxed in PBE0-D3(BJ), which also gave the harmonic vibrations. That used x2c-TZVPPall on C and H, and the energies' basis on other atoms.", "energies": "Single points on those structures, each with a search for lower electronic states, in x2c-TZVPPall (quadruple zeta from K on) with added diffuse functions, and with no counterpoise correction. Open shells are unrestricted, and so is a singlet where that lowers it. Each species has the spin that is lowest in ωB97M-V, which is the main method. ωB97M(2) is a double hybrid.", "thermal_terms": "An ideal gas at 1 bar, of rigid rotors with PBE0-D3(BJ)'s unscaled harmonic vibrations. The entropy of modes under about 100 cm⁻¹ is damped by Grimme's formula. Only one conformer counts, so entropies and free energies of floppy molecules are rough. All the methods share these terms, and the spin–orbit shift.", "charges_and_bond_orders": "Intrinsic charges and spin populations come from the DFT code's own form of intrinsic atomic orbitals, and bond orders are Wiberg–Mayer indices in similar orbitals.", "spin_orbit_coupling": "Its shift is that of self-consistent two-component PBE0, in a triple-zeta basis with spin–orbit core potentials on heavy atoms. A light degenerate radical has its first-order lowering instead, and a free F, Cl or Br atom has its hydride's shift plus that lowering (an atom's from the DFT code's built-in PBE atom)."}, "check_against_measurements": "This kind of step is unchecked, as the check had no such case. On 16 measured enthalpies of reductive elimination (of H2, CH4, SiH4 or a halogen, mostly from groups 13 and 14), ωB97M-V is off by a mean of 11 kJ/mol (3.7%), and passes the marks that were set beforehand.", "check_of_the_search": "Of 139 random reactions that were searched again, with 2.5 times the effort and other random starts, 0 of 263 species and 2 of 32 saddles came out over 4 kJ/mol lower. The largest fall in a barrier was 41 kJ/mol (13%). The reaction enthalpies moved by a mean of 0.1 kJ/mol (0.04%). That leaves out 1 whose repeat hadn't ended.", "products_less_reactants": {"enthalpy_at_298_K_kJ_per_mol": {"ωB97M-V": 140.1, "PBE0-D3(BJ)": 149.8, "r²SCAN-D4": 151.2, "ωB97M(2)": 144.9}, "agreement": "The 4 values agree on its sign. They span 11 kJ/mol, or 8% of ωB97M-V's.", "its_parts_kJ_per_mol": {"ωB97M-V electronic energy": 157.5, "spin–orbit shift": -0.6, "PBE0-D3(BJ) zero-point energy": -18.0, "heating to 298 K": 1.1}, "PBE0-D3(BJ)_entropy_at_298_K_J_per_mol_K": 197, "ωB97M-V_Gibbs_energy_at_1_bar_kJ_per_mol": {"298 K": 81, "500 K": 40, "700 K": -2}, "D3(BJ)_dispersion's_part_of_PBE0's_value_kJ_per_mol": 18.0}, "barrier": {"path": "One step, in the reactant's spin, in which a hydrogen moves from the ligand's β carbon to the centre, through a four-membered ring. No other mechanism was searched, and one may be faster.", "search": "It's the lowest found in 48 tries with the learned potential OrbMol-v2, refined in PBE0-D3(BJ). Only the potential's own saddle, which lies close by, was followed downhill to both sides. ", "check_against_measurements": "This reaction counts as unchecked, as the check had too few cases like it. A check on 9 measured activation energies (of β-hydride elimination from alkyls of B, Al and Ga, and of the decay of SiH4, Si2H6 and GeH4) missed its marks, as only 5 gave a saddle in PBE0. With ωB97M-V added for such saddles, 9 of the same cases give one, and ωB97M-V is off by a mean of 10 kJ/mol (6.3%), and most on Si2H6, whose saddle lies under its products. Its changes between like molecules are 83% off, and too few are clear for a verdict.", "from_the_separate_reactants_to_the_saddle_without_tunnelling": {"enthalpy_at_298_K_kJ_per_mol": {"ωB97M-V": 153.0, "PBE0-D3(BJ)": 158.6, "r²SCAN-D4": 152.8, "ωB97M(2)": 149.4}, "agreement": "The 4 values agree on its sign. They span 9 kJ/mol, or 6% of ωB97M-V's.", "its_parts_kJ_per_mol": {"ωB97M-V electronic energy": 167.7, "spin–orbit shift": 0.0, "PBE0-D3(BJ) zero-point energy": -14.0, "heating to 298 K": -0.7}, "PBE0-D3(BJ)_entropy_at_298_K_J_per_mol_K": -1, "ωB97M-V_Gibbs_energy_at_1_bar_kJ_per_mol": {"298 K": 153, "500 K": 153, "700 K": 152}, "D3(BJ)_dispersion's_part_of_PBE0's_value_kJ_per_mol": -2.5}, "saddle_in_PBE0-D3(BJ)": {"imaginary_wavenumber_cm⁻¹": 158, "breaking": [{"bond": "C–H", "length_Å": 1.949, "order": 0.14}, {"bond": "W–O", "length_Å": 2.287, "order": 0.24}], "forming": [{"bond": "W–H", "length_Å": 1.773, "order": 0.57}], "moving_hydrogen's_intrinsic_charge_e": -0.26, "centre's_intrinsic_charge_e": 1.42, "atoms_Å": "W 0.000 0.000 0.000; C 0.082 2.467 -2.748; C 0.136 2.842 -1.269; C -1.159 3.537 -0.853; C 1.329 3.761 -1.009; N 0.297 1.652 -0.487; H -0.757 1.798 -2.938; H 0.998 1.954 -3.045; H -0.034 3.361 -3.366; H -1.302 4.458 -1.422; H -1.131 3.785 0.209; H -2.012 2.880 -1.026; H 1.242 4.683 -1.588; H 1.384 4.023 0.050; H 2.260 3.263 -1.285; C -3.353 0.131 -1.915; C -2.383 -1.042 -1.792; C -3.095 -2.241 -1.166; C -1.834 -1.422 -3.167; N -1.281 -0.679 -0.961; H -3.710 0.430 -0.929; H -2.859 0.988 -2.375; H -4.212 -0.143 -2.531; H -3.940 -2.554 -1.784; H -3.467 -1.982 -0.173; H -2.405 -3.080 -1.066; H -1.121 -2.242 -3.077; H -2.645 -1.731 -3.830; H -1.319 -0.572 -3.618; C 3.400 -0.212 -1.599; C 2.867 -0.906 -0.359; C 3.534 -2.246 -0.120; O 1.482 -1.122 -0.502; H 4.471 -0.019 -1.509; H 3.230 -0.835 -2.481; H 2.888 0.740 -1.746; H 3.055 -0.266 0.511; H 3.352 -2.912 -0.967; H 4.613 -2.128 0.004; H 3.129 -2.713 0.778; C 0.224 1.695 3.102; C 0.268 0.245 2.734; C -0.521 -0.706 3.579; O 1.151 -0.185 1.968; H 0.769 1.803 4.047; H 0.707 2.293 2.335; H -0.797 2.035 3.265; H -1.102 0.330 1.350; H -1.522 -0.329 3.785; H 0.008 -0.798 4.534; H -0.568 -1.686 3.113"}}, "rates": {"method": "Transition-state theory for this one path, with no tunnelling or recrossing. It's capped where the step or its reverse would outrun the collisions of hard spheres 5 Å across. It's the forward rate alone, in the high-pressure limit, so a small molecule at a reactor's pressure can be far slower, and a surface far faster. The rates aren't checked against measurements, and an error of 10 kJ/mol changes one 8-fold at 300 °C. The methods share their entropies, whose error can be tenfold too, and isn't in the spread.", "200 °C": {"log10_of_the_rate_per_s": {"ωB97M-V": -3.9, "PBE0-D3(BJ)": -4.5, "r²SCAN-D4": -3.8, "ωB97M(2)": -3.5}, "spread_across_methods_in_powers_of_ten": 1.0, "in_ωB97M-V": {"set_by": "the saddle", "ΔH_kJ_per_mol": 153, "log10_of_the_prefactor_of_exp(−ΔH/RT)_per_s": 13.0}}, "300 °C": {"log10_of_the_rate_per_s": {"ωB97M-V": -0.8, "PBE0-D3(BJ)": -1.3, "r²SCAN-D4": -0.8, "ωB97M(2)": -0.5}, "spread_across_methods_in_powers_of_ten": 0.8, "in_ωB97M-V": {"set_by": "the saddle", "ΔH_kJ_per_mol": 153, "log10_of_the_prefactor_of_exp(−ΔH/RT)_per_s": 13.1}}, "400 °C": {"log10_of_the_rate_per_s": {"ωB97M-V": 1.4, "PBE0-D3(BJ)": 0.9, "r²SCAN-D4": 1.4, "ωB97M(2)": 1.6}, "spread_across_methods_in_powers_of_ten": 0.7, "in_ωB97M-V": {"set_by": "the saddle", "ΔH_kJ_per_mol": 152, "log10_of_the_prefactor_of_exp(−ΔH/RT)_per_s": 13.2}}}, "species": [{"species": "W(NtBu)2(OiPr)2", "name": "bis(tert-butylimido)diisopropoxotungsten", "formula": "C14H32N2O2W", "spin": "singlet", "starts_relaxed": {"by the learned potential": 48, "by DFT, until clearly higher": 2}, "in_PBE0-D3(BJ)": {"bonds_to_the_centre": [{"ligand": "NtBu", "count": 2, "distances_Å": {"W–N": 1.748}, "bond_order": 1.82, "relaxed_force_constant_N_per_m": 748, "ligand's_intrinsic_charge_e": -0.45}, {"ligand": "OiPr", "count": 2, "distances_Å": {"W–O": 1.886}, "bond_order": 0.84, "relaxed_force_constant_N_per_m": 399, "ligand's_intrinsic_charge_e": -0.37}], "angles_degrees": {"N–W–N": [111], "N–W–O": [108, 109], "O–W–O": [112]}, "centre's_charge_e": {"intrinsic": 1.64, "Bader": 2.7}, "dipole_moment_D": 0.96, "highest_filled_level_eV": -6.36, "orbital_gap_eV": 6.08, "zero_point_energy_kJ_per_mol": 1180.4, "entropy_at_298_K_J_per_mol_K": 722, "strongest_harmonic_infrared_bands_[cm⁻¹,km/mol]": [[1022, 489], [1154, 410], [1311, 443], [3048, 220], [3134, 300]], "atoms_Å": "W 0.000 0.000 0.000; C -0.068 2.667 -2.750; C 0.192 2.877 -1.259; C -0.967 3.646 -0.626; C 1.496 3.649 -1.064; N 0.317 1.610 -0.605; H -0.991 2.105 -2.899; H 0.751 2.105 -3.202; H -0.158 3.625 -3.266; H -1.073 4.631 -1.085; H -0.794 3.776 0.443; H -1.902 3.098 -0.756; H 1.439 4.629 -1.543; H 1.696 3.790 -0.001; H 2.331 3.098 -1.499; C -3.469 0.302 -1.596; C -2.543 -0.913 -1.612; C -3.295 -2.144 -1.107; C -2.028 -1.163 -3.028; N -1.426 -0.683 -0.747; H -3.827 0.493 -0.583; H -2.938 1.189 -1.944; H -4.334 0.139 -2.243; H -4.154 -2.360 -1.746; H -3.653 -1.979 -0.089; H -2.636 -3.013 -1.101; H -1.348 -2.016 -3.037; H -2.856 -1.369 -3.710; H -1.485 -0.290 -3.393; C 2.259 -1.131 -2.680; C 2.633 -0.876 -1.235; C 3.732 -1.796 -0.749; O 1.498 -1.070 -0.410; H 3.120 -0.979 -3.334; H 1.905 -2.157 -2.802; H 1.463 -0.453 -2.994; H 2.958 0.167 -1.129; H 3.419 -2.838 -0.842; H 4.640 -1.652 -1.338; H 3.963 -1.597 0.298; C -2.299 1.165 2.631; C -1.467 -0.100 2.658; C -1.022 -0.472 4.055; O -0.311 0.078 1.858; H -1.722 2.004 3.026; H -2.599 1.404 1.609; H -3.200 1.047 3.236; H -2.054 -0.923 2.231; H -1.886 -0.652 4.697; H -0.429 0.336 4.489; H -0.410 -1.375 4.035"}}, {"species": "W(NtBu)2H(OiPr)", "name": "bis(tert-butylimido)hydrido(isopropoxo)tungsten", "formula": "C11H26N2OW", "spin": "singlet", "starts_relaxed": {"by the learned potential": 48, "by DFT, until clearly higher": 2}, "in_PBE0-D3(BJ)": {"bonds_to_the_centre": [{"ligand": "NtBu", "count": 2, "distances_Å": {"W–N": 1.746}, "bond_order": 1.86, "relaxed_force_constant_N_per_m": 761, "ligand's_intrinsic_charge_e": -0.4}, {"ligand": "H", "count": 1, "distances_Å": {"W–H": 1.715}, "bond_order": 0.8, "relaxed_force_constant_N_per_m": 228, "ligand's_intrinsic_charge_e": -0.24}, {"ligand": "OiPr", "count": 1, "distances_Å": {"W–O": 1.879}, "bond_order": 0.87, "relaxed_force_constant_N_per_m": 405, "ligand's_intrinsic_charge_e": -0.36}], "angles_degrees": {"H–W–N": [101], "H–W–O": [113], "N–W–N": [113], "N–W–O": [114]}, "centre's_charge_e": {"intrinsic": 1.39, "Bader": 2.43}, "dipole_moment_D": 2.2, "highest_filled_level_eV": -6.61, "orbital_gap_eV": 5.68, "zero_point_energy_kJ_per_mol": 942.9, "entropy_at_298_K_J_per_mol_K": 624, "strongest_harmonic_infrared_bands_[cm⁻¹,km/mol]": [[1017, 154], [1164, 295], [1308, 412], [3048, 143], [3134, 243]], "atoms_Å": "W 0.000 0.000 0.000; C -0.229 -4.061 -0.057; C 0.629 -3.016 0.654; C 0.453 -3.137 2.167; C 2.098 -3.203 0.278; N 0.184 -1.718 0.247; H 0.079 -5.069 0.230; H -0.129 -3.961 -1.138; H -1.280 -3.929 0.203; H 0.768 -4.125 2.509; H -0.594 -2.991 2.439; H 1.051 -2.384 2.682; H 2.718 -2.463 0.785; H 2.230 -3.081 -0.798; H 2.446 -4.199 0.562; C 3.766 0.786 0.061; C 2.687 1.228 1.048; C 2.858 0.494 2.377; C 2.765 2.737 1.272; N 1.401 0.912 0.499; H 4.759 1.029 0.446; H 3.707 -0.290 -0.107; H 3.630 1.289 -0.897; H 2.796 -0.584 2.226; H 2.076 0.788 3.079; H 3.827 0.729 2.821; H 2.613 3.267 0.331; H 1.994 3.058 1.975; H 3.739 3.017 1.676; H 0.144 0.094 -1.707; C -1.620 3.085 0.871; C -2.096 1.760 1.427; C -1.658 1.544 2.861; O -1.633 0.687 0.625; H -1.948 3.209 -0.162; H -0.528 3.133 0.897; H -2.017 3.914 1.460; H -3.190 1.716 1.376; H -1.992 0.571 3.223; H -2.072 2.318 3.510; H -0.568 1.585 2.926"}}, {"species": "Me2CO", "name": "acetone", "formula": "C3H6O", "smiles": "CC(C)=O", "spin": "singlet"}], "run_times": ["search over shapes, conformers and spins, with the learned potential OrbMol-v2, 3 runs (10 to 51 atoms): 17 to 894 s each on 4 vCPUs (AMD EPYC, Intel Xeon).", "PBE0-D3(BJ) relaxations and vibrations, in the DFT code (51 atoms): 901 s on 32 vCPUs (AMD EPYC).", "single points in four functionals, with PBE0's charges and bond orders, in the DFT code, 2 runs (51 atoms): 359 to 380 s each on 32 vCPUs (AMD EPYC).", "PBE0-D3(BJ) relaxations and vibrations, in the DFT code (41 atoms): 883 s on 16 vCPUs (AMD EPYC).", "single points in four functionals, with PBE0's charges and bond orders, in the DFT code (41 atoms): 326 s on 16 vCPUs (AMD EPYC).", "PBE0-D3(BJ) relaxations and vibrations, in the DFT code (10 atoms): 15 s on 4 vCPUs (AMD EPYC).", "single points in four functionals, with PBE0's charges and bond orders, in the DFT code (10 atoms): 29 s on 4 vCPUs (AMD EPYC).", "PBE0 single points without and with spin–orbit coupling, in the DFT code, 3 runs (41 to 51 atoms): 43 to 75 s each on 16 vCPUs (AMD EPYC).", "PBE0 single points without and with spin–orbit coupling, in the DFT code (10 atoms): 5 s on 4 vCPUs (AMD EPYC).", "search for the saddle point, with the learned potential OrbMol-v2 (51 atoms): 1,653 s on 4 vCPUs (Intel Xeon).", "PBE0-D3(BJ) saddle search and vibrations, in the DFT code (51 atoms): 591 s on 32 vCPUs (AMD EPYC)."]}